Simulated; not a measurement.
{"property": "core-level binding energies and their shifts (XPS)", "surface": "bare Ge(100), with buckled dimers (p(2×2))", "species": "SiH3(NSi2H6) (trisilylamine), after a reaction on the surface. It is split into H8NSi3 (bonded to the surface's Ge) and H (bonded to the surface's Ge). Within the adsorbate 1 Si–H bond opened.", "structure_from": "r²SCAN+rVV10 in our DFT code relaxed it, after a search with a learned potential. That search was for the whole adsorbate and met this product on the way, so other products may lie lower, and the barrier to it wasn't calculated. In that functional it lies at -2.01 eV from the clean slab and the free adsorbate.", "series": ["Core levels of the products of the adsorption of the monoaminosilanes on bare Ge(100), with buckled dimers (p(2×2)), changing the amino group", "Core levels of the products of the adsorption of SiH3(NSi2H6) on the bare (100) faces of group IV, changing the crystal", "Core levels of the products of the adsorption of SiH3(NSi2H6) on Ge(100), changing how the surface is ended"], "slab": "The slab was cut from the bulk crystal, with 7 atomic layers and an H-capped back. The lowest 2 layers and their H are held. Here its cell has 56 Ge, 25 H, 3 Si and N in all, on 1.28 nm², which makes 0.78 of the added species per nm². The p(2×2) buckling stands in for the real face's closely related c(4×2).", "definition": "A binding energy is the energy that takes one electron out of that atom's core shell, with the other electrons relaxed and the nuclei held, as in the main line of an X-ray photoelectron spectrum (XPS). It counts from the clean face's vacuum level, with the substrate's own lines held where they are on the clean face, as spectra are aligned in practice. A measured spectrum counts from the sample's Fermi level, and so lies several eV lower, so it's the distances between the lines here, the substrate's included, that compare with one. A shift is this line less the other, so that a positive one is a higher binding energy. Its initial-state part is the change in the depth of the shell's Kohn–Sham level without a hole, and its final-state part is the rest, which is negative where the hole is better screened. Satellites, multiplets and vibrations are left out.", "method": "Plane-wave PAW DFT in VASP 6.6.1, in r²SCAN, HSE06 and PBEsol, all on that one structure, with a cutoff of 450 eV, real-space projectors, Gaussian smearing of 0.05 eV, a shifted 2×2 mesh, and the Coulomb kernel cut off across the vacuum. The PAW files are Ge_d, H, Si_GW and N_GW. Each energy is the difference of two self-consistent total energies, with and without the hole (ΔSCF). The hole is spherical and has no spin, and the rest of the core is frozen. The runs have no spin. The electron leaves the slab. Our own classical correction turns the thin slab, with a hole in every cell, into a thick solid with one hole. It treats the hole as a charge in a layered dielectric (after Komsa and Pasquarello, Phys. Rev. Lett. 110, 095505, 2013), whose permittivity is the slab's own answer to a field in r²SCAN. With a hole the bands' fillings are held, with few or no empty bands, so VASP's warnings of too few bands and of their order are expected. The energy is minimised until a step gains under 3 meV, or for at most 16 steps (twice, if those still gain over 30), in PBEsol from the ground state's orbitals, and then in each other functional from the last one's. That aims at the state which grows out of the ground state, though where the hole pulls an empty level down, electrons can drift into it. Ge's 3d shell is in the valence, so a hole in its 3p shell stands in for one in 3d. HSE06 took one point of that mesh, plus r²SCAN's change from there to the whole mesh. Charges are Bader's, from critic2, and count the hole's own. They're only a rough guide to a shift, since a hole makes its atom's basin swell, and the border between two atoms of one element moves easily. So a species' gain of Bader electrons overstates what the hole draws from the slab, most of all where its atom is bonded to the surface. A bond here is a distance within about 0.4 Å of the sum of two covalent radii. For H that is 0.3 Å, so a line's fragment may be named without an H that bridges to the surface.", "scale": "The calculation gives only differences, so each functional is made to match one measured line of each element, which no shift depends on: Si 2p3/2 at 107.1 eV in SiH4 gas (our estimate from the 107.3 eV that Ozaki et al., 2016 give for Si 2p, which we take for the doublet's centre); N 1s at 405.52 eV in NH3 gas (as given by Jana and Herbert, 2023); Ge 3d5/2 at 36.85 eV in GeH4 gas (our estimate from the unresolved doublet's 36.9 eV in Perry and Jolly, 1973, on a later calibration).", "known_errors": "Our lab check was on bare and ended faces of Si, Ge, diamond and SiC, small organic molecules on Si and Ge, and bare III–V faces. r²SCAN missed 31 measured shifts between two lines of one element in one sample by 0.12 eV on average, or 25% of their mean size (HSE06 by 0.12 eV and PBEsol by 0.14 eV), and by 0.6 at most, and had the right sign in 24 of the 25 of 0.2 eV or more. It missed 6 distances between lines of unlike elements by 0.17 eV on average, or 0.06% (HSE06 by 0.16 eV and PBEsol by 0.24 eV), and by 0.3 at most. In a change of those from one species or surface to another it missed by 0.23 eV, or 25% of the changes' mean size. That met our own marks. It had no case like this one, with such a species on this sort of substrate, so these values' errors may be larger. On the molecules by which we chose the PAW files, r²SCAN's shifts differed on average from those of all-electron PySCF, whose whole core relaxes, by 0.18 eV for Si (7%; 6 molecules; 0.11 eV in the final-state part alone), 0.04 eV for N (1%; 8 molecules; 0.02 eV in the final-state part alone) and 0.04 eV for Ge (1%; 5 molecules; 0.10 eV in the final-state part alone). In tests on a few insulators and semiconductors, a line moved by 0.03 eV on average and 0.16 at most with the holes twice as far apart, at the same coverage (21 holes, in PBEsol); by 0.03 eV on average and 0.10 at most with a thicker slab (9 holes, in PBEsol); by 0.01 eV on average and 0.08 at most with a finer k-mesh (15 holes, in PBEsol); by 0.03 eV on average and 0.13 at most with a cutoff of 600 eV and exact projectors (9 holes, in r²SCAN). No shift of a surface species from a free molecule was checked against measurements, and such a one also has the error of the face's vacuum level. The lines are for this coverage, and include the field of the species in the other cells. In three PBEsol tests outside metals, a quarter of the coverage moved a line by 0.14 to 0.37 eV, or 14 to 27% of the species' change to the vacuum level. A line also depends on its structure: bonds 0.02 Å shorter moved one molecule's Hf 4f by 0.22 eV.", "substrate": {"about": "Its own lines are of a hole on one atom near the clean slab's middle, which is only 4 Å under its outermost atoms, moved by their initial-state shifts to the mean of that element's atoms there.", "binding_energy_eV": {"Ge 3d5/2": {"r²SCAN": 33.8, "HSE06": 33.82, "PBEsol": 33.82}}, "standard_deviation_of_those_atoms'_levels_in_r²SCAN_eV": {"Ge": 0.07}, "electronic_permittivity_in_the_slab's_middle_in_r²SCAN": 16.7, "change_of_the_vacuum_level_from_the_clean_face's_in_r²SCAN_eV": -0.44}, "lines": [{"line": "Si 2p3/2", "atom": "Si1", "which_is": "Si in H8NSi3, bonded to 2 H and N, and to Ge of the surface", "atoms_like_it_with_itself": 1, "bond_lengths_ang": {"H": [1.49, 1.49], "N": [1.76], "surface Ge": [2.39]}, "height_over_the_clean_face's_outermost_heavy_atom_ang": 1.7, "binding_energy_eV": {"r²SCAN": 105.63, "HSE06": 105.62, "PBEsol": 105.53}, "shifts": [{"from": "free SiH3(NSi2H6)'s Si bonded to 3 H and N", "eV": {"r²SCAN": -1.53, "HSE06": -1.53, "PBEsol": -1.58}, "initial-state_part_in_r²SCAN_eV": 0.83, "final-state_part_in_r²SCAN_eV": -2.36}], "in_r²SCAN": {"bader_charge_without_and_with_the_hole_e": [2.18, 1.43], "species'_gain_of_bader_electrons_with_the_hole": 0.74, "correction_for_the_hole's_images_already_included_eV": 2.57}}, {"line": "N 1s", "atom": "N2", "which_is": "N in H8NSi3, bonded to 3 Si", "atoms_like_it_with_itself": 1, "bond_lengths_ang": {"Si": [1.72, 1.75, 1.76]}, "height_over_the_clean_face's_outermost_heavy_atom_ang": 1.8, "binding_energy_eV": {"r²SCAN": 403.0, "HSE06": 402.99, "PBEsol": 403.02}, "shifts": [{"from": "free SiH3(NSi2H6)'s N bonded to 3 Si", "eV": {"r²SCAN": -0.87, "HSE06": -0.88, "PBEsol": -0.99}, "initial-state_part_in_r²SCAN_eV": 1.0, "final-state_part_in_r²SCAN_eV": -1.87}], "in_r²SCAN": {"bader_charge_without_and_with_the_hole_e": [-2.3, -1.74], "species'_gain_of_bader_electrons_with_the_hole": 0.4, "correction_for_the_hole's_images_already_included_eV": 2.61}}, {"line": "Si 2p3/2", "atom": "Si3", "which_is": "Si in H8NSi3, bonded to 3 H and N", "atoms_like_it_with_itself": 1, "bond_lengths_ang": {"H": [1.48, 1.48, 1.49], "N": [1.75]}, "height_over_the_clean_face's_outermost_heavy_atom_ang": 1.8, "binding_energy_eV": {"r²SCAN": 106.12, "HSE06": 106.12, "PBEsol": 105.96}, "shifts": [{"from": "free SiH3(NSi2H6)'s Si bonded to 3 H and N", "eV": {"r²SCAN": -1.04, "HSE06": -1.04, "PBEsol": -1.15}, "initial-state_part_in_r²SCAN_eV": 0.74, "final-state_part_in_r²SCAN_eV": -1.78}], "in_r²SCAN": {"bader_charge_without_and_with_the_hole_e": [2.71, 2.04], "species'_gain_of_bader_electrons_with_the_hole": 0.26, "correction_for_the_hole's_images_already_included_eV": 2.63}}, {"line": "Si 2p3/2", "atom": "Si4", "which_is": "Si in H8NSi3, bonded to 3 H and N", "atoms_like_it_with_itself": 1, "bond_lengths_ang": {"H": [1.48, 1.48, 1.54], "N": [1.72]}, "height_over_the_clean_face's_outermost_heavy_atom_ang": 2.1, "binding_energy_eV": {"r²SCAN": 106.19, "HSE06": 106.23, "PBEsol": 106.01}, "shifts": [{"from": "free SiH3(NSi2H6)'s Si bonded to 3 H and N", "eV": {"r²SCAN": -0.97, "HSE06": -0.92, "PBEsol": -1.1}, "initial-state_part_in_r²SCAN_eV": 1.21, "final-state_part_in_r²SCAN_eV": -2.18}], "in_r²SCAN": {"bader_charge_without_and_with_the_hole_e": [2.71, 1.96], "species'_gain_of_bader_electrons_with_the_hole": 0.37, "correction_for_the_hole's_images_already_included_eV": 2.61}}, {"line": "Ge 3d5/2", "atom": "Ge5", "which_is": "surface Ge bonded to 3 Ge, and to Si of the species", "atoms_like_it_with_itself": 1, "bond_lengths_ang": {"Ge": [2.46, 2.46, 2.51], "species Si": [2.39]}, "height_over_the_clean_face's_outermost_heavy_atom_ang": -0.4, "binding_energy_eV": {"r²SCAN": 33.89, "HSE06": 33.95, "PBEsol": 33.91}, "shifts": [{"from": "the substrate's own line", "eV": {"r²SCAN": 0.1, "HSE06": 0.12, "PBEsol": 0.08}, "initial-state_part_in_r²SCAN_eV": 0.0, "final-state_part_in_r²SCAN_eV": 0.1}], "in_r²SCAN": {"bader_charge_without_and_with_the_hole_e": [-0.13, -0.64], "correction_for_the_hole's_images_already_included_eV": 2.29}}, {"line": "Ge 3d5/2", "atom": "Ge6", "which_is": "surface Ge bonded to H and 3 Ge", "atoms_like_it_with_itself": 1, "bond_lengths_ang": {"H": [1.54], "Ge": [2.46, 2.46, 2.51]}, "height_over_the_clean_face's_outermost_heavy_atom_ang": -0.4, "binding_energy_eV": {"r²SCAN": 33.86, "HSE06": 33.89, "PBEsol": 33.86}, "shifts": [{"from": "the substrate's own line", "eV": {"r²SCAN": 0.06, "HSE06": 0.07, "PBEsol": 0.04}, "initial-state_part_in_r²SCAN_eV": -0.13, "final-state_part_in_r²SCAN_eV": 0.19}], "in_r²SCAN": {"bader_charge_without_and_with_the_hole_e": [0.29, -0.01], "correction_for_the_hole's_images_already_included_eV": 2.27}}], "agreement_of_the_functionals": {"shifts_whose_sign_they_agree_on": 4, "shifts_whose_sign_they_disagree_on": 0, "other_shifts_within_0.1_eV_of_zero_in_one_or_more": 2, "their_mean_span": "0.09 eV, or 12% of the shifts' mean size"}, "clean_face's_top_atoms'_binding_energies_in_r²SCAN_eV": ["Ge bonded to 3 Ge, 0.0 Å deep: 33.29", "Ge bonded to 4 Ge, 1.6 Å deep: 33.65", "Ge bonded to 3 Ge, 0.8 Å deep: 33.86"], "structure": {"about": "In Å, with z along the outward normal. The atoms with lines are numbered, and the rest of the species and the slab's nearest atoms follow.", "cell_ang": [[11.313, 0.0, 0.0], [0.0, 11.313, 0.0], [0.0, 0.0, 23.0]], "atoms": ["Si1 0.00 0.00 0.00", "N2 0.14 -1.75 0.11", "Si3 -1.32 -2.71 0.10", "Si4 1.66 -2.47 0.45", "Ge5 -0.84 0.76 -2.10", "Ge6 -2.60 2.55 -2.14", "H -2.45 -1.74 0.22", "H -1.33 -3.63 1.26", "H -1.49 -3.49 -1.15", "H 1.50 -3.90 0.80", "H 2.59 -2.44 -0.79", "H 2.44 -1.71 1.45", "H 1.38 0.53 0.19", "H -0.85 0.48 1.12", "H -2.92 2.87 -0.66", "Ge 3.20 -3.24 -2.43", "Ge 1.05 1.67 -3.40", "Ge -1.76 -1.10 -3.43", "Ge -4.49 1.49 -3.32", "Ge -1.53 4.44 -3.30", "Ge 0.16 5.43 -1.72", "Ge -3.89 -1.90 -2.53", "Ge 4.14 -1.16 -3.34", "Ge 1.12 -4.18 -3.32", "Ge 4.93 -4.99 -1.65"]}, "run_times": ["the ground state of a slab in VASP, in PBEsol and then r²SCAN, with its answer to a field (85 atoms): 1,086 s on 16 vCPUs (Intel Xeon).", "the ground state of a slab in VASP, in PBEsol and then r²SCAN and then HSE06 (85 atoms): 2,060 s on 16 vCPUs (AMD EPYC).", "a core hole of a slab in VASP, in PBEsol and then r²SCAN, 6 runs (85 atoms): 502 to 773 s each on 16 vCPUs (AMD EPYC, Intel Xeon).", "a core hole of a slab in VASP, in PBEsol and then r²SCAN and then HSE06, 6 runs (85 atoms): 1,414 to 2,053 s each on 16 vCPUs (AMD EPYC, Intel Xeon)."]}